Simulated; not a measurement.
{"formula": "Be(BH4)2", "space_group": "C2/c", "property": "refractive index and optical absorption", "method": {"name": "r²SCAN+rVV10 by independent particles, moved to HSE06's gap, without excitons, local fields, phonons or spin–orbit coupling", "program": "dft", "known_error": "In our tests on 54 crystals with direct gaps over 1.2 eV, it missed the refractive index measured below the gap by 3% on average, while Abbe numbers were about a quarter too high, and absorption near the edge was often only half the measured."}, "notes": ["Local fields would lower the index and the absorption most for light polarised perpendicular to its chains.", "The onsets share the error of HSE06's gap. In our tests on 19 crystals other than halides to which it gave over 6 eV, HSE06 missed the measured gap, mostly an edge of absorption, by 0.65 eV on average, and was usually too narrow.", "Coordinates of k are in the reciprocal axes of the conventional cell.", "The remaining notes are on the crystal's structure and ground state.", "The gap in r²SCAN+rVV10 is typically 20 to 30% too narrow, by our tests."], "values": {"refractive_index_at_long_wavelengths": 1.63, "electronic_permittivity": 2.67, "refractive_index_at_589_nm": 1.65, "refractive_index_at_589_nm_by_polarisation": {"nearly perpendicular to the bc plane": 1.6, "along b": 1.66, "at 3° from c": 1.7}, "birefringence_at_long_wavelengths": 0.089, "birefringence_at_589_nm": 0.095, "abbe_number": 49, "onset_of_direct_absorption_at_1_per_μm_eV": 7.98, "onset_above_band_gap_eV": 0.24, "onset_of_direct_absorption_at_10_per_μm_eV": 8.11, "direct_absorption_at_589_nm_per_μm": 0, "efficiency_of_an_ideal_solar_cell_0.5_μm_thick_by_direct_absorption_percent": 0.0}, "structure": {"cell": {"a": 10.515, "b": 6.542, "c": 6.269, "beta": 126.82}, "sites": [["Be", "4e", 0, 0.0366, 0.25], ["B", "8f", 0.0895, 0.2052, 0.5749], ["H", "8f", 0.0526, 0.2076, 0.1082], ["H", "8f", 0.1182, 0.131, 0.7802], ["H", "8f", 0.1407, 0.3752, 0.6212], ["H", "8f", 0.1645, 0.0966, 0.5245]], "relaxed_in": "r²SCAN+rVV10", "starting_structure": "a calculated one from the Alexandria database"}, "ground_state": {"method": "r²SCAN+rVV10", "program": "dft", "energy_above_hull_meV_per_atom": 21, "magnetic_order": "none"}, "notes_on_the_results": {"notes": ["Every transition is moved up by 0.86 eV, which makes the least direct gap 7.98 eV, as in HSE06. The band gap in HSE06 is 7.74 eV, and without phonons nothing is absorbed between the two.", "The transition across r²SCAN+rVV10's least direct gap, at a point near k = (0.55, 0.37, −0.5), is allowed: its Kane energy 2|p|²/m is 1.21 eV, as a mean over polarisations.", "Some polarisation reaches 1 per μm at 7.98 eV, and at 8.09 eV all of them do, a spread of 0.12 eV. The first polarisation lies at 6° from c and the last nearly perpendicular to the bc plane, 79° apart.", "Up to 15 eV, the mean ε₂, smoothed by 0.1 eV, has peaks of 6.1 at 9.2 eV and 5.6 at 10.6 eV.", "The remaining notes are on the crystal's structure and ground state.", "The crystal lies 21 meV per atom above another structure of this formula, in space group I4_1cd."]}, "run_times": {"this_property": ["HSE06 single point with band energies (22 atoms, 3×3×3 k-mesh, bands at 7 k-points): 7 s on 16 vCPUs (Intel Xeon).", "r²SCAN+rVV10 single point with independent-particle optics (22 atoms, 105 k-points, 69 bands, k·p interpolation between the k-points): 19 s on 16 vCPUs (Intel Xeon).", "r²SCAN+rVV10 single point with independent-particle optics (22 atoms, 105 k-points, 1 k-point for the optics, 38 empty bands): 10 s on 16 vCPUs (Intel Xeon).", "Together these used 9.6 vCPU-minutes."]}}